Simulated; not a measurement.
{"formula": "SnTcBr6", "space_group": "C2/m", "property": "relaxed structure and formation energy", "method": {"name": "r²SCAN+rVV10", "program": "dft", "known_error": "On layered crystals in our tests, it missed measured formation enthalpies by 0.08 eV per atom and volumes by 1.9% on average. Its competing phases and elements may have used any of our builds. Put on one zero, their energies agreed within 0.13 meV per atom in nine of ten, but about one magnetic run in fifty ended in another state."}, "notes": ["The values with spin–orbit coupling rest on a further run, with no atom moved and the spins started along c. All the others leave it out.", "The hull is built from a list of measured and predicted phases of these elements, in the same method. Most of those were relaxed by a learned potential and then loosely by DFT, which in a few left the potential's cell as it was.", "In our tests the cohesive energies of 22 transition metals missed by 0.4 eV per atom on average, and a compound carries its elements' errors in proportion.", "The density takes Tc's mass number as 98.", "A label such as Br1 counts that element's sites, in the structure's order.", "Our list of phases has no other structure of this formula, so none was compared.", "Technetium has no stable isotope, so this crystal is radioactive.", "Its gap is called direct or indirect in the zone of the magnetic cell, which is twice as large as the crystal's primitive cell and folds its bands.", "Without a U, the gap in r²SCAN+rVV10 of a compound with moments on an open d shell can be several times too narrow.", "r²SCAN+rVV10 can choose the wrong magnetic order, or give one to a crystal that really has none."], "structure": {"cell": {"a": 6.802, "b": 11.162, "c": 6.67, "beta": 106.45}, "sites": [["Sn", "2a", 0, 0, 0], ["Tc", "2d", 0, 0.5, 0.5], ["Br", "4i", 0.2527, 0, 0.7196], ["Br", "8j", 0.2076, 0.3385, 0.7298]], "relaxed_in": "r²SCAN+rVV10", "before_relaxation": {"source": "a calculated one from the Alexandria database", "space_group": "C2/m", "cell": {"a": 6.848, "b": 12.67, "c": 6.835, "beta": 106.46}, "sites": [["Sn", "2a", 0, 0, 0], ["Tc", "2d", 0, 0.5, 0.5], ["Br", "4i", 0.2627, 0, 0.7269], ["Br", "8j", 0.2145, 0.3567, 0.7204]]}}, "values": {"formation_energy_eV_per_atom": -0.631, "energy_above_hull_meV_per_atom": 34, "cohesive_energy_eV_per_atom": 3.01, "band_gap_eV": 0.85, "gap_is_direct": false, "least_direct_gap_eV": 0.87, "density_g_per_cm3": 4.76, "volume_Å3_per_atom": 30.35, "magnetic_order": "antiferromagnetic", "kind_of_order_is_decided_in_this_method": true, "net_moment_μB_per_formula_unit": 0.0, "formation_energy_with_spin_orbit_eV_per_atom": -0.626, "band_gap_with_spin_orbit_eV": 0.81, "dimensions_of_bonding": 2, "is_polar": false, "nearest_neighbours_Å": {"Tc–Br": 2.52, "Sn–Br": 2.88}, "neighbours": {"Sn": "6 Br (2 at 2.88 and 4 at 2.90 Å) [SnBr₆ octahedron, angles 77 to 103°]", "Tc": "6 Br at 2.52 Å [TcBr₆ octahedron]", "Br1": "1 Tc at 2.52 Å and 1 Sn at 2.88 Å (Tc–Br–Sn 175°)", "Br2": "1 Tc at 2.52 Å and 1 Sn at 2.90 Å (Tc–Br–Sn 96°)"}, "lowest_mixture_of_other_formulas": [{"formula": "TcBr4", "space_group": "Pbca", "share_of_atoms": 0.625, "formation_energy_eV_per_atom": -0.566, "structure_is_from": "the Materials Project"}, {"formula": "SnBr2", "space_group": "Pnma", "share_of_atoms": 0.375, "formation_energy_eV_per_atom": -0.832, "structure_is_from": "the Materials Project"}], "energy_above_that_mixture_meV_per_atom": 34}, "notes_on_the_results": {"notes": ["DFT reaches this structure both by itself and after a learned potential has taken the relaxation's first steps. No distortion of lower symmetry was looked for, except any that an order of spins or orbitals brings, so the crystal may be unstable against one.", "Through its 6 Br, Sn shares edges with 2 Tc, and corners with 2 Tc. Through its 6 Br, Tc shares edges with 2 Sn, and corners with 2 Sn.", "The strongest bonds, judged by their lengths, form layers, and the shortest contact between those is Br–Br at 3.79 Å.", "The formation energy is relative to grey Sn, hcp Tc and solid Br₂."]}, "run_times": {"relaxation_and_ground_state": ["The learned potential PET-MAD, first guess at the structure, which DFT may not use (8 atoms): 12 s on 4 vCPUs (AMD EPYC).", "r²SCAN+rVV10 single point, 5 runs (8 atoms): from 9 s (36 k-points, spin-polarised) to 27 s (84 k-points, spin-polarised, light settings) on 4 vCPUs (Intel Xeon), summing to 80 s.", "r²SCAN+rVV10 single point, 16 runs (spin-polarised): from 7 s (8 atoms, 128 k-points, light settings) to 55 s (16 atoms, 48 k-points, light settings) on 16 vCPUs (Intel Xeon), summing to 3.9 min.", "r²SCAN+rVV10 relaxation, 6 runs (spin-polarised): from 8 s (8 atoms, 3×3×3 k-mesh, 2 steps) to 32 s (16 atoms, 90 k-points, 2 steps) on 16 vCPUs (Intel Xeon), summing to 1.8 min.", "r²SCAN+rVV10 single point with band energies, 3 runs (16 atoms, spin-polarised): from 5 s (30 k-points, bands at 9 k-points) to 45 s (90 k-points, bands at 79 k-points) on 16 vCPUs, summing to 63 s.", "r²SCAN+rVV10+SOC single point with band energies (16 atoms, 30 k-points, bands at 9 k-points): 33 s on 16 vCPUs (Intel Xeon).", "Together these used 2.0 vCPU-hours."]}}